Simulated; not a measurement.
{"property": "energy of a planar fault", "host": "SiC", "host_structure": "zinc-blende", "fault": "intrinsic stacking fault on (1 1 1)", "condition": "−2% of biaxial strain", "series": ["The intrinsic stacking fault on (1 1 1) in zinc-blende SiC, by biaxial strain"], "definition": "The energy is the excess over the perfect crystal, for each unit of the fault's area. A negative energy means that the faulted crystal lies below the perfect one. The strain lies in the fault's plane, and the crystal is free along the normal.", "method": "r²SCAN, with plane waves and PAW, in a periodic cell of 40 atoms with no vacuum, and one fault in its 51 Å. The stacking defines the structure, so none was searched for. The atoms and the cell relaxed along the normal, keeping the threefold symmetry. The plane waves faded out smoothly about a cutoff of 390 eV, with Gaussian smearing of 0.01 eV, and energies are taken to zero width. It was relaxed on 9×9×1 k-points, and its energy is on 15×15×1. The DFT code's search for lower electronic states ran on each final structure, and included magnetic ones. HSE06, PBEsol and LDA repeated it as single points on r²SCAN's structures, at 390, 390 and 390 eV. The structures were scaled by 1.000 for PBEsol and 0.994 for LDA, which brings the pure host to that functional's own volume. HSE06 took the coarser mesh, and its energies add r²SCAN's change from that to the finer one. TASK gave band edges alone. There is no spin–orbit coupling, and no vibration or temperature. Neighbours are listed out to 2.30 Å, or to 1.22 times the nearest one's distance if that is more.", "known_errors": "Against measured intrinsic, I2 and single Shockley faults in 20 semiconductors, the median error was 10% (6 mJ/m²) in r²SCAN, 11% in HSE06, 18% in PBEsol and 29% in LDA. r²SCAN missed by a factor of 1.7 to 4.6 in ZnO, where it was low, and in GaN, InN, BeO, ZnS and ZnSe, where it was high. Other stackings' energies weren't checked. Cells half as long again moved 14 faults' energies by 1.2 mJ/m² (0.5%) on average, and at most by 9 (2.5%). The effect of strain or of carriers hasn't been checked against measurements.", "fault_energy_mJ_per_m2": {"r2SCAN": -4.6, "HSE06": -11.9, "PBEsol": -23.2, "LDA": -21.4}, "agreement": "The methods agree on the sign. They span 18.6, or 122% of their mean size.", "band_edges": {"about": "These are one-electron levels of the repeated cell, with no exciton. Each shift is from the perfect crystal's edge, aligned by the atoms' potentials midway between faults, and a narrowing over the gap means that the bands overlap. r²SCAN looked for the edges at the crystal's valleys and along lines of the plane's zone, and the other functionals took its best k-points, which are in the cell's first two reciprocal vectors. A share is a level's within 4 Å of a fault's middle, where 15% of the atoms lie. A level that the fault binds weakly or repels depends on the faults' spacing, and on the field that their steps of potential leave between them. A shift away from the gap comes from the repetition, and a lone fault has none. Against 12 measured falls of an exciton's energy at stacking faults, HSE06's narrowing had a median error of 23% (0.03 eV). It was within 15% for six of seven faults in 4H-SiC and 78% too large for the (4,1) fault, and 31 to 52% too small in GaN, ZnO and GaAs. Other boundaries' levels weren't checked. Cells half as long again moved five narrowings by 0.02 eV (14%) on average, and more than doubled 3C-SiC's, which is polar.", "HSE06": {"perfect_gap_eV": 2.103, "narrowing_eV": 0.02, "last_filled_level": {"shift_eV": 0.055, "share_near_a_fault": 0.38, "k_in_the_plane": [0.0, 0.0]}, "first_empty_level": {"shift_eV": 0.035, "share_near_a_fault": 0.02, "k_in_the_plane": [0.5, 0.5]}}, "r2SCAN": {"perfect_gap_eV": 1.594, "narrowing_eV": 0.017, "last_filled_level": {"shift_eV": 0.052, "share_near_a_fault": 0.35, "k_in_the_plane": [0.0, 0.0]}, "first_empty_level": {"shift_eV": 0.034, "share_near_a_fault": 0.02, "k_in_the_plane": [0.5, 0.5]}}, "TASK": {"perfect_gap_eV": 1.849, "narrowing_eV": 0.025, "last_filled_level": {"shift_eV": 0.059, "share_near_a_fault": 0.32, "k_in_the_plane": [0.0, 0.0]}, "first_empty_level": {"shift_eV": 0.034, "share_near_a_fault": 0.02, "k_in_the_plane": [0.5, 0.5]}}, "agreement_on_the_narrowing": "The methods agree on the sign. They span 0.008, or 39% of their mean size."}, "rise_in_an_electron's_potential_energy_across_the_fault_towards_the_cation_face_eV": {"r2SCAN": 0.213, "HSE06": 0.215, "PBEsol": 0.205, "LDA": 0.206}, "at_the_fault_r2SCAN": {"energy_for_each_cell_of_the_plane_meV": -2.2, "area_of_that_cell_ang2": 7.89, "on_the_coarser_mesh_mJ_per_m2": -4.6, "expansion_along_the_normal_ang": 0.016, "layers_by_cubic_or_hexagonal_stacking": "ccccccccchhccccccccc", "nearest_inequivalent_atoms": [{"element": "C", "height_ang": -5.38, "stacking": "cubic", "neighbours_ang": "3 Si at 1.857, 1 Si at 1.882", "bader_charge_e": -2.92}, {"element": "Si", "height_ang": -4.74, "stacking": "cubic", "neighbours_ang": "3 C at 1.857, 1 C at 1.882", "bader_charge_e": 2.92}, {"element": "C", "height_ang": -2.86, "stacking": "cubic", "neighbours_ang": "3 Si at 1.859, 1 Si at 1.882", "bader_charge_e": -2.93}, {"element": "Si", "height_ang": -2.21, "stacking": "hexagonal", "neighbours_ang": "3 C at 1.859, 1 C at 1.886", "bader_charge_e": 2.92}, {"element": "C", "height_ang": -0.32, "stacking": "hexagonal", "neighbours_ang": "3 Si at 1.859, 1 Si at 1.886", "bader_charge_e": -2.92}, {"element": "Si", "height_ang": 0.32, "stacking": "hexagonal", "neighbours_ang": "3 C at 1.859, 1 C at 1.887", "bader_charge_e": 2.93}, {"element": "C", "height_ang": 2.21, "stacking": "hexagonal", "neighbours_ang": "3 Si at 1.857, 1 Si at 1.887", "bader_charge_e": -2.92}, {"element": "Si", "height_ang": 2.85, "stacking": "cubic", "neighbours_ang": "3 C at 1.857, 1 C at 1.882", "bader_charge_e": 2.93}, {"element": "C", "height_ang": 4.73, "stacking": "cubic", "neighbours_ang": "3 Si at 1.858, 1 Si at 1.882", "bader_charge_e": -2.93}, {"element": "Si", "height_ang": 5.38, "stacking": "cubic", "neighbours_ang": "3 C at 1.858, 1 C at 1.882", "bader_charge_e": 2.92}]}, "perfect_crystal_r2SCAN": {"space_group": "F-43m (216)", "unstrained_cell_to_which_the_indices_refer": {"a_ang": 4.356, "b_ang": 4.356, "c_ang": 4.356, "alpha": 90.0, "beta": 90.0, "gamma": 90.0}, "bulk_modulus_at_fixed_shape_and_sites_GPa": 227, "unstrained_gap_eV": 1.72, "stress_xx_yy_zz_GPa_tension_positive": [-13.4, -13.4, 0.0], "atoms": [{"element": "C", "neighbours_ang": "3 Si at 1.858, 1 Si at 1.882", "bader_charge_e": -2.92}, {"element": "Si", "neighbours_ang": "3 C at 1.858, 1 C at 1.882", "bader_charge_e": 2.92}]}, "structure_r2SCAN": {"space_group": "P3m1 (156)", "cell_ang": [[3.019, 0.0, 0.0], [1.509, 2.614, 0.0], [0.0, 0.0, 50.513]], "atoms_ang": ["Si 0.000 0.000 -0.008", "C 0.000 0.000 1.874", "Si 3.019 1.743 2.517", "C 3.019 1.743 4.399", "Si 1.509 0.871 5.042", "C 1.509 0.871 6.924", "Si 0.000 0.000 7.567", "C 0.000 0.000 9.449", "Si 3.019 1.743 10.092", "C 3.019 1.743 11.974", "Si 1.509 0.871 12.617", "C 1.509 0.871 14.499", "Si 0.000 0.000 15.142", "C 0.000 0.000 17.024", "Si 3.019 1.743 17.667", "C 3.019 1.743 19.549", "Si 1.509 0.871 20.191", "C 1.509 0.871 22.073", "Si 0.000 0.000 22.720", "C 0.000 0.000 24.606", "Si 1.509 0.871 25.252", "C 1.509 0.871 27.139", "Si 0.000 0.000 27.780", "C 0.000 0.000 29.662", "Si 3.019 1.743 30.305", "C 3.019 1.743 32.187", "Si 1.509 0.871 32.830", "C 1.509 0.871 34.712", "Si 0.000 0.000 35.355", "C 0.000 0.000 37.237", "Si 3.019 1.743 37.880", "C 3.019 1.743 39.762", "Si 1.509 0.871 40.405", "C 1.509 0.871 42.287", "Si 0.000 0.000 42.930", "C 0.000 0.000 44.812", "Si 3.019 1.743 45.455", "C 3.019 1.743 47.337", "Si 1.509 0.871 47.980", "C 1.509 0.871 49.862"]}, "run_times": ["r²SCAN relaxation of the perfect crystal, in the DFT code (2 atoms): 8 s on 8 vCPUs (AMD EPYC).", "r²SCAN relaxation of a fault, with single points of it and of the perfect crystal, in the DFT code (40 atoms): 258 s on 16 vCPUs (Intel Xeon).", "HSE06 single points on r²SCAN's structures, in the DFT code (40 atoms): 340 s on 16 vCPUs (Intel Xeon).", "PBEsol search for the perfect crystal's volume, in the DFT code (2 atoms): 3 s on 8 vCPUs (AMD EPYC).", "PBEsol single points on r²SCAN's structures, in the DFT code (40 atoms): 175 s on 16 vCPUs (Intel Xeon).", "LDA search for the perfect crystal's volume, in the DFT code (2 atoms): 4 s on 8 vCPUs (AMD EPYC).", "LDA single points on r²SCAN's structures, in the DFT code (40 atoms): 169 s on 16 vCPUs (Intel Xeon).", "TASK single points on r²SCAN's structures, in the DFT code (40 atoms): 212 s on 16 vCPUs (Intel Xeon)."]}